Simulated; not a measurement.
{"formula": "CeVO4Cl", "space_group": "C2/m", "property": "orbital make-up of the electronic states", "method": {"name": "r²SCAN, with Löwdin's projections of the states", "program": "our DFT code", "known_error": "In our tests on 61 crystals, our DFT code and VASP agreed within 0.05 eV on a centre and 1 point on a share nine times in ten, but another choice of orbitals often changes a share by 10 to 60% of itself, and typically moves a centre by 0.1 eV, or by 0.3 for an early metal's d and 0.7 for a metal's p."}, "notes": ["Our DFT code projects the states on free atoms' orbitals, made orthogonal by Löwdin's method, and our own script averages over energy, so counts and shares are approximate.", "A shell's centre is the mean energy of the middle 80% of its filled states, over all its element's atoms, and its marks are the means around their 10% and 90% points. Its count includes its share of the bonds, so a formally empty shell has one too.", "What a shell has below the lowest energy that is counted, as in the 2s bands of N, O and F, is left out, so its count can be short.", "Energies are from the valence-band top, and states are counted down to −12 eV. A shell may have gaps between its marks, so its centre is a mean and needn't be a level. Weight in a distant band can pull a mark far out, and the centre too.", "The shares of the highest filled and the lowest empty state are means over any states that are degenerate with them. Those within 0.3 eV can differ, since a flatter band nearby can outweigh that state.", "The rest of the states lies in shells that aren't named, such as most elements' outer s, or in no orbital, as between the atoms. Most metals' empty p shells aren't projected on, so their neighbours' counts and shares take in part of that weight.", "The d shell of Ce is wide enough to take in part of the neighbours' states, so its weight in the filled states can be too high.", "These states are calculated without spin–orbit coupling, which would split Ce 4f.", "The remaining notes are on the crystal's structure and ground state.", "The gap in r²SCAN is typically 20 to 30% too narrow, by our tests."], "values": {"filled_shells": {"Ce 5d": {"electrons_per_atom": 1.3, "centre_eV": -3.08, "lower_mark_eV": -4.3, "upper_mark_eV": -1.3}, "Ce 4f": {"electrons_per_atom": 0.9, "centre_eV": -1.67, "lower_mark_eV": -3.4, "upper_mark_eV": -0.4}, "V 3d": {"electrons_per_atom": 2.9, "centre_eV": -3.44, "lower_mark_eV": -4.2, "upper_mark_eV": -2.2}, "O 2p": {"electrons_per_atom": 4.7, "centre_eV": -2.41, "lower_mark_eV": -4.0, "upper_mark_eV": -0.8}, "Cl 3p": {"electrons_per_atom": 5.3, "centre_eV": -1.0, "lower_mark_eV": -2.5, "upper_mark_eV": -0.3}}, "shares_within_0.3_eV_of_the_valence_band_top_percent": {"Cl 3p": 64, "O 2p": 28, "Ce 4f": 5, "Ce 5d": 2, "V 3d": 1, "the rest": 1}, "shares_within_0.3_eV_of_the_conduction_band_bottom_percent": {"Ce 4f": 94, "O 2p": 2, "V 3d": 2, "Cl 3p": 1, "the rest": 1}, "shares_of_the_highest_filled_state_percent": {"Cl 3p": 84, "Ce 4f": 8, "O 2p": 3, "Ce 5d": 2, "V 3d": 1, "the rest": 1}, "shares_of_the_lowest_empty_state_percent": {"Ce 4f": 94, "V 3d": 5}}, "structure": {"cell": {"a": 10.136, "b": 7.108, "c": 6.718, "beta": 106.1}, "sites": [["Ce", "4i", 0.2341, 0, 0.1277], ["V", "4i", 0.3628, 0, 0.7291], ["O", "4i", 0.2851, 0, 0.4725], ["O", "4i", 0.4654, 0, 0.2243], ["O", "8j", 0.1917, 0.3145, 0.1453], ["Cl", "4i", 0.0165, 0, 0.7661]], "relaxed_in": "r²SCAN", "starting_structure": "a calculated one from the Alexandria database"}, "ground_state": {"method": "r²SCAN", "program": "our DFT code", "energy_above_hull_meV_per_atom": 0, "magnetic_order": "none"}, "run_times": {"this_property": ["Our DFT code, r²SCAN single point with density of states (14 atoms, 100 k-points, 900-point k-mesh for the density of states): 16 s on 16 vCPUs (AMD EPYC)."]}}